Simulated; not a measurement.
{"formula": "RbEu2Cl6", "space_group": "P-31m", "property": "Mössbauer parameters", "of": {"nucleus": "151Eu"}, "method": {"name": "r²SCAN+rVV10", "program": "dft", "known_error": "These runs use the DFT code's usual PAW data, as the ground state did."}, "notes": ["The parameters are for atoms at rest. Velocities are for the γ ray of 21.54 keV. The coupling is eQVzz, for the ground level's tabulated quadrupole moment Q of +903 mb (Stone, IAEA, INDC(NDS)-0833, 2021).", "The isomer shift is against EuF₃, from the density at the nucleus by a straight line that is fitted to the measured shifts of 26 sites. It spreads the shifts of Eu(II) about half as widely again as they are measured. For Eu(III) it has held only in oxides and a fluoride. Beside Cl and Br, r²SCAN left that ion partly divalent, and its shift 4 mm/s too low. We haven't compared this nucleus's calculated couplings with measured ones.", "Spin–orbit coupling is left out, which can move the gradients at and beside Eu. In our tests it moved some heavy elements' by next to nothing, and Bi's in Bi₂Se₃ by over half.", "The gradients are those of the magnetic state, whose order, uneven filling of the orbitals or slight distortion can give a site a gradient or an asymmetry that the structure's symmetry forbids.", "In a metal, Eu that is really trivalent or of intermediate valence can come out too nearly divalent, with a shift that is several mm/s too low.", "The remaining notes are on the crystal's structure and ground state.", "r²SCAN can make the volume of a compound of divalent Eu 5% too small."], "caution": "The crystal's structure or ground state is in some doubt; see the notes after the results.", "structure": {"cell": {"a": 7.316, "c": 6.577}, "sites": [["Rb", "1a", 0, 0, 0], ["Eu", "2d", "1/3", "2/3", 0.5], ["Cl", "6k", 0.3732, 0, 0.267]], "relaxed_in": "r²SCAN+rVV10", "starting_structure": "a guess, made by putting other elements into another crystal's structure, and relaxing or resizing it with learned potentials"}, "values": {"sites": {"Eu": {"isomer_shift_mm_per_s": -6.0, "quadrupole_coupling_mm_per_s": null}}}, "ground_state": {"method": "r²SCAN+rVV10", "program": "dft", "energy_above_hull_meV_per_atom": 33, "magnetic_order": "ferromagnetic", "kind_of_order_is_decided_in_this_method": false}, "notes_on_the_results": {"notes": ["At Eu the calculation gives a quadrupole coupling eQVzz of +1.66 mm/s, from Vzz = +1.32 along c and η = 0, with Vzz in 10²¹ V/m².", "No quadrupole coupling is given as a value, since the f shell isn't half full, and this calculation can't be relied on for which of its orbitals are filled.", "No hyperfine field is given, since in our tests at Eu and Gd its contact part was 3 to 8 times the whole measured field.", "The remaining notes are on the crystal's structure and ground state.", "The magnetic order is undecided, since the lowest states are too close to rank with confidence.", "r²SCAN puts europium's filled 4f states too high, which often closes a gap, and then makes its magnetic order unreliable. In that functional the crystal's electrons nearly fill whole bands, so the real one may well be a semiconductor.", "r²SCAN+rVV10 can choose the wrong magnetic order in a metal."]}, "run_times": {"this_property": ["r²SCAN+rVV10 single point with electric field gradients (9 atoms, 1,500 k-points, spin-polarised): 46 s on 16 vCPUs (Intel Xeon).", "r²SCAN+rVV10 single point with electric field gradients on a coarser k-mesh as a check (9 atoms, 768 k-points, spin-polarised): 1.9 min on 4 vCPUs (Intel Xeon).", "Together these used 20 vCPU-minutes."]}}